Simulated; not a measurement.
{"formula": "YHf2Cu6", "space_group": "P6/mmm", "property": "electric field gradients and quadrupole couplings", "method": {"name": "r²SCAN", "program": "dft", "known_error": "In our tests on 74 crystals, 83 quadrupole couplings of various elements lay typically 10% from the measured ones, and within 25% four times in five, though small ones can be far off."}, "notes": ["The gradients are for atoms at rest. Vzz is the tensor's principal value of largest size. A coupling is the size of eQVzz/h, for the isotope's tabulated quadrupole moment Q (Stone, IAEA, INDC(NDS)-0833, 2021).", "Spin–orbit coupling is left out, which can move the gradients at and beside Hf. In our tests it moved some heavy elements' by next to nothing, and Bi's in Bi₂Se₃ by over half."], "caution": "Some of these results are doubtful; see the notes after them.", "structure": {"cell": {"a": 7.325, "c": 3.042}, "sites": [["Y", "1a", 0, 0, 0], ["Hf", "2c", "1/3", "2/3", 0], ["Cu", "6k", 0.3378, 0, 0.5]], "relaxed_in": "r²SCAN", "starting_structure": "a calculated one from the Alexandria database"}, "values": {"sites": {"Y": {"Vzz_1e21_V_per_m2": 9.68, "asymmetry": 0.0}, "Hf": {"Vzz_1e21_V_per_m2": -2.93, "asymmetry": 0.0, "isotope": "177Hf", "quadrupole_coupling_size_MHz": 239, "highest_NQR_line_MHz": 51.2}, "Cu": {"Vzz_1e21_V_per_m2": 7.09, "asymmetry": 0.32, "Vzz_axis": "along c", "isotope": "63Cu", "quadrupole_coupling_size_MHz": 37.7, "highest_NQR_line_MHz": 19.2}}}, "ground_state": {"method": "r²SCAN", "program": "dft", "energy_above_hull_meV_per_atom": 82, "magnetic_order": "none"}, "notes_on_the_results": {"notes": ["By Löwdin's projections, Cu's d orbitals hold 9.69 electrons, and dxy + dx²−y² − (dxz + dyz)/2 − dz² is −0.02, with z along the axis of Vzz. These counts move charge from anions to cations, so they compare only between sites with like neighbours, and to about 0.03 electron. A positive imbalance makes Vzz more positive, but uneven p orbitals, which aren't counted, often outweigh it.", "At Y and Hf, a coarser mesh of k-points may change the gradient by up to a quarter, or by 0.04 × 10²¹ V/m² where it is small."]}, "run_times": {"this_property": ["r²SCAN single point with electric field gradients (9 atoms, 3,267 k-points): 18 s on 16 vCPUs (Intel Xeon).", "r²SCAN single point with electric field gradients (9 atoms, 1,701 k-points): 43 s on 4 vCPUs (Intel Xeon).", "r²SCAN single point (9 atoms, 784 k-points): 33 s on 4 vCPUs (Intel Xeon).", "Together these used 9.9 vCPU-minutes."]}}